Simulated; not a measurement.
{"formula": "Mg2ZrPd8", "space_group": "C2/m", "property": "relaxed structure and formation energy", "method": {"name": "r²SCAN", "program": "dft", "known_error": "On alloys and other crystals with few anions or none in our tests, it missed measured formation enthalpies by 0.05 eV per atom and volumes by 1.5% on average. Its competing phases and elements may have used any of our builds. Put on one zero, their energies agreed within 0.13 meV per atom in nine of ten, but about one magnetic run in fifty ended in another state."}, "notes": ["A learned potential took the relaxation's first steps, and DFT finished it. No distortion of lower symmetry was looked for, except any that an order of spins or orbitals brings, so the crystal may be unstable against one.", "The hull is built from a list of measured and predicted phases of these elements, in the same method. Most of those were relaxed by a learned potential and then loosely by DFT, which in a few left the potential's cell as it was.", "In our tests the cohesive energies of 22 transition metals missed by 0.4 eV per atom on average, and a compound carries its elements' errors in proportion.", "The states at the Fermi level are averaged over about 0.1 eV.", "A label such as Pd1 counts that element's sites, in the structure's order.", "The formation energy is relative to hcp Mg, ω-Zr (lower in r²SCAN than its usual form) and fcc Pd (ferromagnetic in r²SCAN, unlike the real metal; the moments lower that metal by about 10 meV per Pd atom).", "Our list of phases has no other structure of this formula, so none was compared."], "structure": {"cell": {"a": 14.213, "b": 4.033, "c": 6.276, "beta": 106.54}, "sites": [["Mg", "4i", 0.2776, 0, 0.3475], ["Zr", "2a", 0, 0, 0], ["Pd", "4i", 0.0943, 0, 0.4572], ["Pd", "4i", 0.1804, 0, 0.9156], ["Pd", "4i", 0.3606, 0, 0.8148], ["Pd", "4i", 0.458, 0, 0.275]], "relaxed_in": "r²SCAN", "before_relaxation": {"source": "a calculated one from the Alexandria database", "space_group": "C2/m", "cell": {"a": 14.316, "b": 4.082, "c": 6.341, "beta": 106.93}, "sites": [["Mg", "4i", 0.2781, 0, 0.3476], ["Zr", "2a", 0, 0, 0], ["Pd", "4i", 0.0946, 0, 0.4581], ["Pd", "4i", 0.1805, 0, 0.9166], ["Pd", "4i", 0.3602, 0, 0.8132], ["Pd", "4i", 0.4582, 0, 0.2747]]}}, "values": {"formation_energy_eV_per_atom": -0.601, "energy_above_hull_meV_per_atom": 59, "cohesive_energy_eV_per_atom": 4.41, "band_gap_eV": 0.0, "states_at_fermi_level_per_eV_per_atom": 0.51, "unenhanced_sommerfeld_coefficient_mJ_per_K2_per_mol_of_atoms": 1.2, "density_g_per_cm3": 9.54, "volume_Å3_per_atom": 15.68, "magnetic_order": "none", "dimensions_of_bonding": 3, "is_polar": false, "nearest_neighbours_Å": {"Mg–Pd": 2.67, "Pd–Pd": 2.74, "Zr–Pd": 2.76}, "neighbours": {"Mg": "10 Pd at 2.67 to 2.88 Å and 2 Mg at 3.03 Å [cuboctahedron]", "Zr": "12 Pd (2 at 2.76, 2 at 2.80 and 8 at 2.83 Å) [cuboctahedron]", "Pd1": "3 Mg (2 at 2.76 and 1 at 2.88 Å), 8 Pd at 2.79 to 2.88 Å and 1 Zr at 2.80 Å [cuboctahedron]", "Pd2": "3 Mg (1 at 2.67 and 2 at 2.78 Å), 1 Zr at 2.76 Å and 8 Pd at 2.79 to 2.83 Å [cuboctahedron]", "Pd3": "7 Pd at 2.79 to 2.83 Å, 3 Mg (2 at 2.80 and 1 at 2.83 Å) and 2 Zr at 2.83 Å [cuboctahedron]", "Pd4": "1 Mg at 2.73 Å, 9 Pd at 2.74 to 2.86 Å and 2 Zr at 2.83 Å [cuboctahedron]"}, "shortest_distances_of_other_pairs_Å": {"Mg–Zr": 3.93}, "lowest_mixture_of_other_formulas": [{"formula": "MgZrPd6", "space_group": "P4/mmm", "share_of_atoms": 0.727, "formation_energy_eV_per_atom": -0.688, "structure_is_by_analogy": true}, {"formula": "MgPd2", "space_group": "Pnma", "share_of_atoms": 0.273, "formation_energy_eV_per_atom": -0.587, "structure_is_from": "the Materials Project"}], "energy_above_that_mixture_meV_per_atom": 59}, "notes_on_the_results": {"notes": ["No lower state came from starting with parallel spins."]}, "run_times": {"relaxation_and_ground_state": ["The learned potential PET-MAD, first guess at the structure, which DFT may not use (11 atoms): 12 s on 4 vCPUs (Intel Xeon).", "r²SCAN single point, 2 runs (11 atoms): 14 s (72 k-points, spin-polarised) and 21 s (200 k-points, light settings) on 4 vCPUs.", "r²SCAN single point, 3 runs (11 atoms): from 8 s (200 k-points, spin-polarised, light settings) to 27 s (576 k-points) on 16 vCPUs, summing to 43 s.", "r²SCAN relaxation (11 atoms, 243 k-points, 5 steps): 22 s on 16 vCPUs (Intel Xeon).", "r²SCAN single point with band energies (11 atoms, 315 k-points, bands at 348 k-points): 11 s on 16 vCPUs (AMD EPYC).", "Together these used 23 vCPU-minutes."]}}